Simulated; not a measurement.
{"formula": "Y2Rh4IrB4", "space_group": "Fmmm", "property": "orbital make-up of the electronic states", "method": {"name": "r²SCAN, with Löwdin's projections of the states", "program": "our DFT code", "known_error": "In our tests on 61 crystals, our DFT code and VASP agreed within 0.05 eV on a centre and 1 point on a share nine times in ten, but another choice of orbitals often changes a share by 10 to 60% of itself, and typically moves a centre by 0.1 eV, or by 0.3 for an early metal's d and 0.7 for a metal's p."}, "notes": ["Our DFT code projects the states on free atoms' orbitals, made orthogonal by Löwdin's method, and our own script averages over energy, so counts and shares are approximate.", "A shell's centre is the mean energy of the middle 80% of its filled states, over all its element's atoms, and its marks are the means around their 10% and 90% points. Its count includes its share of the bonds, so a formally empty shell has one too.", "Energies are from the Fermi level, and states are counted down to −12 eV, or −17 for Y 4d and B 2p. A shell may have gaps between its marks, so its centre is a mean and needn't be a level. Weight in a distant band can pull a mark far out, and the centre too.", "Densities of states are of both spins, and are converged to about 5%, except beside narrow peaks and in dips. Those at the Fermi level are averaged over about 0.1 eV, so beside a steep edge they take in its tail.", "The rest of the states lies in shells that aren't named, such as most elements' outer s, or in no orbital, as between the atoms. Most metals' empty p shells aren't projected on, so their neighbours' counts and shares take in part of that weight.", "The d shell of Y is wide enough to take in part of the neighbours' states, so its weight in the filled states and at the Fermi level can be too high.", "These states are calculated without spin–orbit coupling, which would split Ir 5d."], "values": {"filled_shells": {"Y 4d": {"electrons_per_atom": 1.9, "centre_eV": -3.32, "lower_mark_eV": -7.6, "upper_mark_eV": -0.6}, "Rh 4d": {"electrons_per_atom": 8.1, "centre_eV": -3.91, "lower_mark_eV": -6.8, "upper_mark_eV": -1.8}, "Ir 5d": {"electrons_per_atom": 7.8, "centre_eV": -4.15, "lower_mark_eV": -7.2, "upper_mark_eV": -1.9}, "B 2p": {"electrons_per_atom": 2.4, "centre_eV": -4.62, "lower_mark_eV": -7.0, "upper_mark_eV": -1.5}}, "states_at_the_fermi_level_per_eV_per_atom": 0.3, "mean_states_per_eV_per_atom_in_ranges_from_the_fermi_level": {"−1.5 to 0 eV": 0.27, "−0.3 to 0 eV": 0.21, "0 to 0.3 eV": 0.4, "0 to 1.5 eV": 0.58}, "shares_at_the_fermi_level_percent": {"Y 4d": 38, "Rh 4d": 24, "B 2p": 18, "Ir 5d": 9, "the rest": 11}, "states_at_the_fermi_level_per_eV_per_atom_of_its_element": {"Y 4d": 0.62, "Rh 4d": 0.2, "Ir 5d": 0.31, "B 2p": 0.14}}, "structure": {"cell": {"a": 5.423, "b": 9.708, "c": 11.313}, "sites": [["Y", "8i", 0, 0, 0.3583], ["Rh", "8e", 0.25, 0.25, 0], ["Rh", "8f", 0.25, 0.25, 0.25], ["Ir", "4a", 0, 0, 0], ["B", "16m", 0, 0.1556, 0.1333]], "relaxed_in": "r²SCAN", "starting_structure": "a calculated one from the Open Quantum Materials Database"}, "ground_state": {"method": "r²SCAN", "program": "our DFT code", "energy_above_hull_meV_per_atom": 0, "magnetic_order": "none"}, "notes_on_the_results": {"notes": ["Within 1.5 eV of the Fermi level the density of states, per eV and atom and averaged over about 0.1 eV, is highest (0.73) at +1.25 eV. Within 1.5 eV of the Fermi level it is lowest (0.12) at −0.60 eV."]}, "run_times": {"this_property": ["Our DFT code, r²SCAN single point with density of states (11 atoms, 8×8×8 k-mesh, 15×15×15 k-mesh for the density of states): 31 s on 16 vCPUs (AMD EPYC)."]}}